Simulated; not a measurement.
{"formula": "Rb2HgNiF6", "space_group": "Fm-3m", "property": "refractive index and optical absorption", "method": {"name": "r²SCAN+U by independent particles, moved to HSE06's gap, without excitons, local fields, phonons or spin–orbit coupling", "program": "dft", "known_error": "We have no test on magnets, and in our tests on 54 other crystals with direct gaps over 1.2 eV, it missed the refractive index measured below the gap by 3% on average."}, "notes": ["In a magnet one shift for all transitions is crude, and those within an ion's own shell, which colour many such crystals, are missing. Its magnetic order, with its orbitals, has less symmetry than the given structure, and so adds to any difference between polarisations. Domains, or warmth, would average that part out. If p, d or f levels of Hg form a band edge, spin–orbit coupling mixes them, which can brighten a weak or forbidden transition, though not one that parity forbids, and can shrink the spread between polarisations.", "The onsets share the error of HSE06's gap. In our tests on 44 magnetic insulators of 3d metals, HSE06 missed the measured gap, mostly an edge of absorption, by 0.7 eV on average, and was usually too wide.", "The remaining notes are on the crystal's structure and ground state.", "In our tests on five chlorides and bromides, the gap in r²SCAN with a U was up to 1.5 eV too narrow. We have tested no fluoride, whose gap may be several eV too narrow.", "r²SCAN+U can choose the wrong magnetic order, or give one to a crystal that really has none."], "caution": "Some of these results are doubtful; see the notes after them.", "values": {"refractive_index_at_long_wavelengths": 1.59, "electronic_permittivity": 2.53, "refractive_index_at_589_nm": 1.61, "abbe_number": 41, "onset_of_direct_absorption_at_1_per_μm_eV": 4.64, "onset_above_band_gap_eV": 1.12, "onset_of_direct_absorption_at_10_per_μm_eV": 5.24, "direct_absorption_at_589_nm_per_μm": 0, "efficiency_of_an_ideal_solar_cell_0.5_μm_thick_by_direct_absorption_percent": 0.0}, "structure": {"cell": {"a": 8.587}, "sites": [["Rb", "8c", 0.25, 0.25, 0.25], ["Hg", "4a", 0, 0, 0], ["Ni", "4b", 0.5, 0.5, 0.5], ["F", "24e", 0.2663, 0, 0]], "relaxed_in": "r²SCAN+U (U = 2.4 eV on Ni)", "starting_structure": "a calculated one from the Alexandria database"}, "ground_state": {"method": "r²SCAN+U", "program": "dft", "energy_above_hull_meV_per_atom": 0, "magnetic_order": "antiferromagnetic"}, "notes_on_the_results": {"notes": ["Every transition is moved up by 1.19 eV, which makes the least direct gap 3.52 eV, as in HSE06. That is also its band gap.", "The transition across r²SCAN+U's least direct gap is forbidden or nearly so: its Kane energy 2|p|²/m is under 0.01 eV. The first transition at that point whose mean Kane energy is 1 eV or more lies 2.40 eV higher.", "Direct absorption that is under 1 per μm, but can still matter in a thick piece, begins at the least direct gap of 3.52 eV.", "Some polarisation reaches 1 per μm at 4.59 eV, and at 4.69 eV all of them do, a spread of 0.10 eV.", "Up to 11 eV, the mean ε₂, smoothed by 0.1 eV, has 5 peaks, of which the lowest in energy and the most prominent are 0.99 at 5.7 eV, 1.3 at 6.2 eV, 1.4 at 8.6 eV and 1.2 at 10.1 eV.", "The order of its spins splits polarisations that the given structure makes alike, so the spread of the onsets is unsure, and the birefringence may owe something to that order."]}, "run_times": {"this_property": ["HSE06 single point with band energies (20 atoms, 32 k-points, bands at 1 k-point, spin-polarised): 37 s on 16 vCPUs (Intel Xeon).", "r²SCAN+U single point with independent-particle optics (20 atoms, 108 k-points, 174 bands, k·p interpolation between the k-points, spin-polarised): 4.6 min on 4 vCPUs (Intel Xeon).", "r²SCAN+U single point with independent-particle optics (20 atoms, 108 k-points, 1 k-point for the optics, 40 empty bands, spin-polarised): 30 s on 16 vCPUs (Intel Xeon).", "Together these used 36 vCPU-minutes."]}}